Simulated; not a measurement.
{"formula": "ZrO2", "space_group": "P4_2/nmc", "property": "point defect", "of": {"defect": "Gd on Zr's site"}, "method": {"name": "DD-RSH-CAM supercell at one k-point, with the atoms relaxed from where r²SCAN left them after a search in PBEsol, and corrected for its size, with r²SCAN's changes of energy in a larger supercell of 144 atoms, with the 4f electrons of Gd held in the core, as many as Gd³⁺ has", "program": "VASP 6.6.1, with our DFT code for the band gap and the permittivities, and pydefect 0.10.1 for the correction", "known_error": "This sort of defect wasn't checked systematically, but donors' levels deeper than 0.1 eV were 0.4 eV from measured ones on average, and anion vacancies' 0.2 eV; any level at which the 4f shell of Gd gains or loses an electron is missing, and so is any charge that needs one; those tests had no larger supercell and no relaxation in the hybrid. This method failed a later check on impurities of many sorts, though it would have passed without the cases in Ge. It missed 6 of 24 measured levels, and we allowed at most a fifth. With each missed one put at a band edge, it was off by 19% of the gap on average, and a guess of mid-gap by 28%. That leaves out 82 more, which it hadn't settled or hadn't been run for. Of the 17 in hosts other than Ge it missed 3, and was off by 14%, against that guess's 25%."}, "notes": ["Charges from +1 to −1 were calculated, in a supercell of 60 atoms whose images lie 9.6 Å apart. There, at one mean-value k-point, away from Γ, VASP relaxed eleven defect structures with PBEsol, and then, with r²SCAN, the best at each charge that the defect held. A relaxation stops, often at its first step in the second functional, once it is predicted to gain under 4 meV more in the first or 8 meV in the second, and that gain is counted. One that runs out of steps may have up to 50 meV left. The size correction (after Kumagai and Oba) uses a static permittivity of 18 to 75 by axis.", "The 4f electrons of Gd are held in the core, so any band edge, level or trapping that they would bring is left out.", "This Gd has no valence electron left to give once the defect's charge is −1, so at +1 the further holes are on the host's atoms, some of which may have formed a new bond. Only the nearest neighbours are listed, so longer bonds may be left out.", "The remaining notes are on the crystal's structure and ground state.", "The gap in r²SCAN is typically 20 to 30% too narrow, by our tests."], "values": {"host_band_gap_eV": 6.66, "stable_charges": [1, -1], "transition_levels": [{"charges": "+1/-1", "above_valence_band_eV": 1.87, "below_conduction_band_eV": 4.79}]}, "structure": {"origin_choice": 2, "cell": {"a": 3.601, "c": 5.228}, "sites": [["Zr", "2a", 0.75, 0.25, 0.75], ["O", "4d", 0.25, 0.25, 0.0532]], "relaxed_in": "r²SCAN", "starting_structure": "a calculated one from the Materials Project"}, "ground_state": {"method": "r²SCAN", "program": "our DFT code", "energy_above_hull_meV_per_atom": 27, "magnetic_order": "none"}, "notes_on_the_results": {"notes": ["VASP then relaxed the perfect cell and three of the defect's structures in DD-RSH-CAM, on the same lattice. The perfect cell's atoms moved by up to 0.02 Å, which gained 0.04 eV, and the defect's structures were given the same moves beforehand. The valence-band top is the perfect cell's highest level, moved by r²SCAN's step from its k-point to the true top. The gap of 6.66 eV is DD-RSH-CAM's by our DFT code on r²SCAN's structure, plus the 0.04 eV by which relaxing widened it at the cell's k-point. DD-RSH-CAM's share of exact exchange falls from 100% at short range to 20% at long range, which is the inverse of the crystal's electronic permittivity, and is half way between at 0.3 Å. Where a band edge is made of d levels whose shell isn't full, DD-RSH-CAM's gap can be far too wide: by 1 to 3 eV in the monoxides from MnO to NiO (Liu et al., 2020, J. Phys.: Condens. Matter 32, 015502). In our tests it is 0.7 eV too wide in TiO₂, whose shell is empty, and in LiCoO₂, whose cobalt has no moment, it is 6.5 eV where HSE06 gives 4.2.", "With r²SCAN, VASP also relaxed the states that are stable or nearly so in a larger supercell, of 144 atoms whose images lie 12.7 Å apart, and corrected them likewise. That changed their energies by −0.13 eV at +1, +0.02 eV at 0 and +0.03 eV at −1. DD-RSH-CAM wasn't run in that cell, and its energies at those charges are given the same changes.", "As the Fermi level rises through the gap, the defect's charge goes from +1 to −1. (+1/−1) lies 1.87 eV above the valence-band top and 4.79 eV below the conduction-band bottom. It takes more than one electron at once (negative U), and there the charge 0 lies 0.52 eV higher.", "Counting from the valence-band top, the study from r²SCAN's energies, in HSE06's gap of 5.7 eV, has (+1/−1) at 1.09 eV. That puts (+1/−1) 4.62 eV below HSE06's conduction-band bottom.", "At a charge of −1, it has 8 O at 2.23 to 2.44 Å, where Zr had 8 O at 2.06 to 2.41 Å. At a charge of +1, it has 7 O at 2.16 to 2.40 Å, where Zr had 8 O at 2.06 to 2.41 Å, and lies 0.3 Å off the site, and one O atom has moved 1.3 Å off its site.", "The defect's own relaxation in DD-RSH-CAM gained 0.07 eV at +1, 0.05 eV at 0 and 0.00 eV at −1.", "The remaining notes are on the crystal's structure and ground state.", "The crystal lies 27 meV per atom above another structure of this formula, a measured one (COD 2300296) in space group P2_1/c."]}, "run_times": {"this_property": ["Our DFT code, r²SCAN DFPT permittivity and Born charges with their ground state (6 atoms, 150 k-points, further k-points of its own for the field's response): 7 s on 4 vCPUs (AMD EPYC).", "Our DFT code, RPA@r²SCAN dielectric matrix at one q-point with its ground state (6 atoms, 8 k-points, 609 empty bands, 150 eV screening cutoff): 5 s on 4 vCPUs (AMD EPYC).", "Our DFT code, DD-RSH-CAM single point (6 atoms, 72 k-points): 10 s on 16 vCPUs (AMD EPYC).", "Our DFT code, DD-RSH-CAM's screened stand-in single point with band energies (6 atoms, 72 k-points, bands at 4 k-points): 15 s on 16 vCPUs (AMD EPYC).", "Our DFT code, r²SCAN single point (6 atoms, 150 k-points): 6 s on 4 vCPUs (Intel Xeon).", "Our DFT code, HSE06 single point with band energies (6 atoms, 72 k-points, bands at 4 k-points): 11 s on 16 vCPUs (AMD EPYC).", "Our DFT code, r²SCAN single point with band energies (6 atoms, 256 k-points, bands at 4 k-points): 9 s on 4 vCPUs (Intel Xeon).", "Our DFT code, r²SCAN DFPT Γ-point phonons, permittivity and Born charges with their ground state (6 atoms, 150 k-points, further k-points of its own for the field's response): 19 s on 4 vCPUs (AMD EPYC).", "pydefect, finite-size charge corrections, 21 runs: 2 to 3 s each on 4 vCPUs, summing to 45 s.", "Its runs, timed or not, include those on the perfect crystal, and the semilocal search for the defect's structures."]}}